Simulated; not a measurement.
{"formula": "SmNi4Sn2", "space_group": "I4/mcm", "property": "electric field gradients and quadrupole couplings", "method": {"name": "r²SCAN", "program": "our DFT code", "known_error": "In our tests on 74 crystals, 83 quadrupole couplings of various elements lay typically 10% from the measured ones, and within 25% four times in five, though small ones can be far off."}, "notes": ["The gradients are for atoms at rest. Vzz is the tensor's principal value of largest size. A coupling is the size of eQVzz/h, for the isotope's tabulated quadrupole moment Q (Stone, IAEA, INDC(NDS)-0833, 2021).", "Spin–orbit coupling is left out, which can move the gradients at and beside Sn. In our tests it moved some heavy elements' by next to nothing, and Bi's in Bi₂Se₃ by over half.", "The gradient at Ni is less sure than the known error says. In our repeats of gradients over 0.3 × 10²¹ V/m² that passed our other checks, our DFT code's and VASP's sizes differed by over a quarter at 17 of 48 sites of Ni and 12 of 44 of Ir, against 4% of all others.", "In our tests on five metals of lanthanides with 4f in the core, each relaxed in both codes, our DFT code's and VASP's gradients at atoms other than the lanthanide and Pt differed by up to a quarter, and small ones and their asymmetries by more.", "Any hyperfine field from the 4f moments of Sm is left out.", "The remaining notes are on the crystal's structure and ground state.", "Sm is calculated as trivalent, with its 4f electrons held in the core, so their moment and levels are left out. Its PAW file is pslibrary's, regenerated with an added f projector that was set by agreement with VASP.", "The ground state's values with spin–orbit coupling are our DFT code's without it, plus the changes that VASP finds in r²SCAN, since our DFT code can't add it with our PAW files that hold 4f electrons in the core."], "caution": "Some of these results are doubtful; see the notes after them.", "structure": {"cell": {"a": 7.597, "c": 7.874}, "sites": [["Sm", "4a", 0, 0, 0.25], ["Ni", "16l", 0.1371, 0.6371, 0.1643], ["Sn", "8h", 0.3392, 0.8392, 0]], "relaxed_in": "r²SCAN", "starting_structure": "a calculated one from the Open Quantum Materials Database"}, "values": {"sites": {"Sm": {"Vzz_1e21_V_per_m2": null}, "Ni": {"Vzz_1e21_V_per_m2": -1.92, "asymmetry": 0.04, "Vzz_axis": "along its bonds to Ni and Sn", "isotope": "61Ni", "quadrupole_coupling_size_MHz": 7.52, "highest_NQR_line_MHz": 3.76}, "Sn": {"Vzz_1e21_V_per_m2": 9.94, "asymmetry": 0.26}}}, "ground_state": {"method": "r²SCAN", "program": "our DFT code", "energy_above_hull_meV_per_atom": 0, "magnetic_order_without_4f_moments": "none"}, "notes_on_the_results": {"notes": ["In 10²¹ V/m², Vzz comes out as +20.6 (asymmetry 0.00) at Sm. That isn't given as a value, since the 4f electrons are frozen as a round shell, which leaves out their own gradient.", "Among the atoms of Ni, Vzz lies along 4 different directions.", "By Löwdin's projections, Ni's d orbitals hold 8.95 electrons, and dxy + dx²−y² − (dxz + dyz)/2 − dz² is +0.02, with z along the axis of Vzz. These counts move charge from anions to cations, so they compare only between sites with like neighbours, and to about 0.03 electron. A positive imbalance makes Vzz more positive, but uneven p orbitals, which aren't counted, often outweigh it.", "At Sn, a coarser mesh of k-points may change the gradient by up to a quarter, or by 0.04 × 10²¹ V/m² where it is small."]}, "run_times": {"this_property": ["Our DFT code, r²SCAN single point with electric field gradients (14 atoms, 864 k-points): 18 s on 16 vCPUs (AMD EPYC).", "Our DFT code, r²SCAN single point with electric field gradients (14 atoms, 8×8×8 k-mesh): 40 s on 4 vCPUs (AMD EPYC).", "Our DFT code, r²SCAN single point (14 atoms, 8×8×8 k-mesh): 52 s on 4 vCPUs (AMD EPYC).", "Together these used 11 vCPU-minutes."]}}